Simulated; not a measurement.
{"formula": "BaMg3Ga2", "space_group": "Immm", "property": "plasma frequency and Fermi velocity", "method": {"name": "r²SCAN", "program": "The DFT code and BoltzTraP2 26.3.1", "known_error": "In our tests on 28 metals, its plasma frequencies missed the measured ones by 13% in the median and were mostly too high, most of all in the magnets Fe and FeSn, at 1.7 and 2.6 times the measured."}, "notes": ["BoltzTraP2 interpolated the bands from 359 irreducible k-points. The sums over the Fermi surface are at 300 K, without spin–orbit coupling. The plasma frequency is Drude's, unscreened. All electrons are taken to have one mean free path λ, which isn't calculated. Correlations that make electrons heavier are left out."], "values": {"plasma_frequency_eV": 3.41, "rms_fermi_velocity_1e5_m_per_s": 5.52, "resistivity_times_mean_free_path_1e-16_ohm_m2": 24.9, "lowest_plasma_frequency_eV": 2.7, "highest_plasma_frequency_eV": 4.42, "resistivity_times_mean_free_path_along_best_axis_1e-16_ohm_m2": 16.7, "resistivity_times_mean_free_path_along_worst_axis_1e-16_ohm_m2": 34.3}, "structure": {"cell": {"a": 4.448, "b": 7.901, "c": 16.824}, "sites": [["Ba", "4i", 0, 0, 0.3956], ["Mg", "4j", 0.5, 0, 0.0822], ["Mg", "8l", 0, 0.186, 0.184], ["Ga", "4g", 0, 0.1804, 0], ["Ga", "4j", 0.5, 0, 0.2423]], "relaxed_in": "r²SCAN", "starting_structure": "a calculated one from the Alexandria database"}, "ground_state": {"method": "r²SCAN", "program": "dft", "energy_above_hull_meV_per_atom": 24, "magnetic_order": "none"}, "notes_on_the_results": {"notes": ["The plasma frequency is 4.42 eV along a, 2.83 along c and 2.70 along b, with a root mean square of 3.41. On their own k-mesh, these sums have 0.36 states per eV and atom at the Fermi level.", "The resistivity times λ is 16.7 × 10⁻¹⁶ Ω m² along a, 31.9 along c and 34.3 along b, with a harmonic mean of 24.9.", "The remaining notes are on the crystal's structure and ground state.", "Another structure of this formula, one from Alexandria in space group C2/m, lies 15 meV per atom below the crystal."]}, "run_times": {"this_property": ["r²SCAN single point with band energies, 5 runs (12 atoms, 160 k-points): from 8 s (bands at 149 k-points) to 30 s (bands at 320 k-points) on 16 vCPUs, summing to 90 s.", "BoltzTraP2, band interpolation and Boltzmann transport, 3 runs (12 atoms, 6 bands): from 3 s (60 irreducible k-points) to 5 s (359 irreducible k-points) on 4 vCPUs (Intel Xeon), summing to 11 s.", "Together these used 25 vCPU-minutes."]}}